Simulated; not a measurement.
{"subject": "A step of wet etching: the Si–O bond of Si(CH₃)₂(OH)–OSiH₃, attacked in water by F⁻, with 3 further water molecules", "context": "The cluster is a free molecule that stands for one site of a low-k organosilicate, with no lattice to hold it. The etchant is met in ammonium fluoride and buffered HF. Clusters and etchants are crossed systematically, so this needn't be a workable etch, and one step's rate isn't a film's etch rate.", "cluster_smiles": "C[Si:1](C)(O)[O:2][SiH3]", "etchant_smiles": "[F-:3]", "numbered_atoms": "1 is the centre, 2 leaves it, and 3 or an atom like it attacks. Protons on N, O, S and halogens are free to move, so the names are of the starting forms.", "total_charge": -1, "method": {"search": "A learned potential (OrbMol-v2), with a correction for the solvent that we fitted to DFT, searched at random for the complexes, intermediates and saddles, with protons passing directly or by way of the other molecules. It kept only paths on which the named etchant breaks the named bond, though a water may bind the centre too, and which leave the cluster's other bonds whole. So an attack by another of the molecules, on another bond or on a capping group may be faster. Most of that search ran on a quicker network that we taught to copy the potential, which then refined the lowest. All structures are closed shells, so no path by way of radicals, or of the solid's own electrons and holes, was searched.", "structures_and_vibrations": "B3LYP-D4 in PySCF, in a C-PCM continuum of water with SMD's radii (but at least 2 Å for metals), then converged the lowest candidates, followed each saddle downhill to both its ends by relaxations in short steps, and gave the vibrations, by differences of its forces. Its basis is def2-SVP on H to F, and def2-TZVP on heavier atoms without the main groups' f functions, with diffuse functions on N, chalcogens and halogens. Every structure, vibration and energy here is from DFT or beyond. ", "energies": "Final energies are single points by PySCF, in the def2-TZVPD basis with density fitting, in SMD's continuum of water at 25 °C, with SMD18's radii for Br and I and at least 2 Å for each metal. Elements past Kr have def2's scalar-relativistic core potentials, and there is no other relativity, no spin–orbit coupling and no counterpoise correction. The second continuum is C-PCM, with 1.2 times the van der Waals radii (1.32 Å for H, and at least 2.4 Å for metals) and no surface tensions. The values in a vacuum are on the same structures. There most ions with two or more negative charges don't bind their last electrons, which only the basis holds in. CCSD(T) is a composite estimate of its basis limit in a vacuum, with ωB97M-V's solvation energy added: Hartree–Fock in quadruple zeta, MP2's correlation extrapolated from triple and quadruple zeta (both by PySCF), and Psi4's DLPNO-CCSD(T) less its local MP2 in triple zeta, with its normal cut-offs, but for a tight one on pairs and looser ones on triples. The bases are jun-cc-pV(n+d)Z for H, B to F and Al to Cl, cc-pwCVnZ for the d block, and aug-cc-pwCVnZ less its highest diffuse shell for the heavier p block, with core potentials from Cu on. The d block's outer cores and the heavier p block's d shells are correlated, and other cores are frozen. On 14 small reactions of ours, the local approximation was 0.014 eV (0.6% of their mean size) from canonical CCSD(T) on average, and at most 0.04 eV (3%), and bound every complex a little too weakly.", "charges_and_bond_orders": "Charges, Wiberg's bond orders (both in intrinsic atomic orbitals) and frontier levels are ωB97M-V's in SMD. Atoms are numbered by their lines in that point's own structure, and angles are in degrees.", "free_energies": "A free energy adds to each method's energy the zero-point and thermal terms of a rigid rotor and harmonic oscillator, with Grimme's free-rotor entropy for soft modes, at 1 mol/L. Each state is the lowest arrangement that was found for it, with no symmetry number or entropy of conformers, so values are for one bond. Changes of conformer and of hydrogen bonds, the moves of protons away from an intermediate's centre or within the reactants' and products' complexes, and a metal's uptake of water are all taken to be fast.", "barriers_and_rates": "The barrier is the largest rise in free energy along the path, from the separate reactants, their complex, or any intermediate that is reached before that rise's top. B3LYP-D4, with estimated thermal terms, judges which minima off the path are so reached. But where such a minimum seemed deep enough to raise the barrier, and its way in lay within about 30 kJ/mol of that top, ωB97M-V at 25 °C settles it for all methods. Every method's barrier is along the path that is lowest by ωB97M-V, which needn't be its own lowest. Rates are Eyring's, with no tunnelling or recrossing. The continuum is that of pure water at 25 °C at every temperature, which is a rough stand-in for a hot or concentrated bath, and its own entropy is counted in the energy. Bringing molecules together costs a gas's entropy here, so a barrier from the separate reactants probably grows too fast with temperature, by roughly 15 kJ/mol in 100 K, and these rates give no reliable activation energy."}, "known_errors": "These calculations missed their check against measurements, in every method. On 31 measured rates of molecules in water, ωB97M-V's barriers are 13 kJ/mol (17%) off on average, which is over a hundredfold in rate. It orders 49 of 53 clearly different pairs of molecules' rates rightly, but its differences are about as far off as the measured ones are large. Against 19 etch rates of Si, Ge and their compounds, each taken as one site's barrier, it's 27 kJ/mol (30%) off, and orders only 16 of 21 clear pairs rightly, so it doesn't predict selectivities. Its 22 activation energies are 30 kJ/mol (51%) too low on average. No molecule tested an oxidation, fluoride's attack on Si, or any bond of Si or Ge but Si–O, and nothing tested HfO₂, ZrO₂, a low-k film or any III–V compound but AlN. For Si–O bonds, ωB97M-V's barriers are 13 kJ/mol (19%) too high on average for four methylsiloxanes with H₃O⁺ and OH⁻, but 30 (30%) too low against six etch rates of silica. In our own tests, three new searches in place of the one, with an earlier and less thorough way of following them up, moved 102 barriers by 4 kJ/mol (6%) on average, 13 of them by over 10, and by at most 26. Converging and vibrating the structures again in a triple-zeta basis on every atom moved 21 smaller cases' barriers by 1.2 kJ/mol (1.4%) on average, and by at most 4. The forces leave out the grid's response. Adding it, on a finer grid, moved 34 structures' free energies by 0.3 kJ/mol on average (0.4% of a typical barrier), and by at most 3.", "separate_reactants": {"about": "The zero of every level is the cluster alone at 1 mol/L, and the etchant together with its waters at 1 mol/L, each in the continuum.", "cluster": {"centre": "Si2", "centre's_charge": 1.73, "centre's_neighbours": [{"atoms": "Si2–O5", "group": "O(Si), which leaves", "length_ang": 1.656, "bond_order": 0.71, "charge": -1.01, "hydrogen_bonds_accepted": 0}, {"atoms": "Si2–C1", "group": "CH₃", "length_ang": 1.851, "bond_order": 0.82, "charge": -0.93, "angle_from_the_leaving_atom": 110}, {"atoms": "Si2–C3", "group": "CH₃", "length_ang": 1.852, "bond_order": 0.81, "charge": -0.93, "angle_from_the_leaving_atom": 107}, {"atoms": "Si2–O4", "group": "OH", "length_ang": 1.665, "bond_order": 0.75, "charge": -0.91, "hydrogen_bonds_accepted": 0, "angle_from_the_leaving_atom": 109}], "highest_filled_eV": -10.404, "lowest_empty_eV": 0.868}, "etchant_with_its_waters": {"molecules": "F⁻ + 3 H₂O", "highest_filled_eV": -11.043, "imaginary_modes_counted_as_real_per_cm": ["44i"]}}, "mechanism": "associative: the centre takes a new group, and the bond breaks afterwards", "lowest_path_found": [{"point": "the reactants' complex", "molecules": "Si₂C₂H₁₀O₂ + F⁻ + 3 H₂O", "free_energy_at_25_C_kJ_per_mol": {"ωB97M-V": 27.1, "PBE0-D3(BJ)": 25.3, "r²SCAN-D4": 20.9, "LC-ωPBE-D3(BJ)": 30.7, "CCSD(T)": 30.6, "ωB97M-V in C-PCM": 26.8}, "energy_without_thermal_terms_by_ωB97M-V_kJ_per_mol": -46.1, "centre": "Si2", "centre's_charge": 1.7, "centre's_neighbours": [{"atoms": "Si2–O5", "group": "O(Si), which leaves", "length_ang": 1.669, "bond_order": 0.69, "charge": -1.01, "hydrogen_bonds_accepted": 1}, {"atoms": "Si2–C1", "group": "CH₃", "length_ang": 1.853, "bond_order": 0.82, "charge": -0.92, "angle_from_the_leaving_atom": 110}, {"atoms": "Si2–C3", "group": "CH₃", "length_ang": 1.854, "bond_order": 0.81, "charge": -0.92, "angle_from_the_leaving_atom": 107}, {"atoms": "Si2–O4", "group": "OH", "length_ang": 1.652, "bond_order": 0.77, "charge": -0.92, "hydrogen_bonds_accepted": 1, "angle_from_the_leaving_atom": 108}]}, {"point": "saddle 1", "what": "Between the two ends of its descents, Si2–F7 forms.", "unstable_mode_per_cm": "140i", "that_mode_mostly_changes": ["Si2–F7"], "free_energy_at_25_C_kJ_per_mol": {"ωB97M-V": 66.9, "PBE0-D3(BJ)": 73.0, "r²SCAN-D4": 66.0, "LC-ωPBE-D3(BJ)": 76.6, "CCSD(T)": 72.5, "ωB97M-V in C-PCM": 62.6}, "energy_without_thermal_terms_by_ωB97M-V_kJ_per_mol": -3.9, "centre": "Si2", "centre's_charge": 1.69, "centre's_neighbours": [{"atoms": "Si2–O5", "group": "O(Si), which leaves", "length_ang": 1.724, "bond_order": 0.6, "charge": -1.04, "hydrogen_bonds_accepted": 0}, {"atoms": "Si2–C1", "group": "CH₃", "length_ang": 1.868, "bond_order": 0.8, "charge": -0.91, "angle_from_the_leaving_atom": 99}, {"atoms": "Si2–C3", "group": "CH₃", "length_ang": 1.868, "bond_order": 0.8, "charge": -0.91, "angle_from_the_leaving_atom": 100}, {"atoms": "Si2–O4", "group": "OH", "length_ang": 1.698, "bond_order": 0.69, "charge": -0.87, "hydrogen_bonds_accepted": 1, "angle_from_the_leaving_atom": 94}, {"atoms": "Si2–F7", "group": "F", "length_ang": 2.191, "bond_order": 0.22, "charge": -0.71, "hydrogen_bonds_accepted": 1, "angle_from_the_leaving_atom": 171}]}, {"point": "intermediate 1", "what": "an adduct", "molecules": "Si₂C₂H₁₀O₂F⁻ + 3 H₂O", "free_energy_at_25_C_kJ_per_mol": {"ωB97M-V": 62.4, "PBE0-D3(BJ)": 70.5, "r²SCAN-D4": 61.4, "LC-ωPBE-D3(BJ)": 73.9, "CCSD(T)": 64.5, "ωB97M-V in C-PCM": 61.5}, "energy_without_thermal_terms_by_ωB97M-V_kJ_per_mol": -16.8, "centre": "Si2", "centre's_charge": 1.69, "centre's_neighbours": [{"atoms": "Si2–O5", "group": "O(Si), which leaves", "length_ang": 1.847, "bond_order": 0.47, "charge": -1.03, "hydrogen_bonds_accepted": 1}, {"atoms": "Si2–C1", "group": "CH₃", "length_ang": 1.883, "bond_order": 0.79, "charge": -0.91, "angle_from_the_leaving_atom": 92}, {"atoms": "Si2–C3", "group": "CH₃", "length_ang": 1.88, "bond_order": 0.79, "charge": -0.9, "angle_from_the_leaving_atom": 94}, {"atoms": "Si2–O4", "group": "OH", "length_ang": 1.718, "bond_order": 0.67, "charge": -0.87, "hydrogen_bonds_accepted": 1, "angle_from_the_leaving_atom": 87}, {"atoms": "Si2–F7", "group": "F", "length_ang": 1.811, "bond_order": 0.41, "charge": -0.65, "hydrogen_bonds_accepted": 1, "angle_from_the_leaving_atom": 171}]}, {"point": "saddle 2", "what": "Between the two ends of its descents, Si2–O5 breaks.", "unstable_mode_per_cm": "129i", "that_mode_mostly_changes": ["Si2–O5"], "free_energy_at_25_C_kJ_per_mol": {"ωB97M-V": 77.4, "PBE0-D3(BJ)": 82.1, "r²SCAN-D4": 73.0, "LC-ωPBE-D3(BJ)": 88.5, "CCSD(T)": 81.6, "ωB97M-V in C-PCM": 73.6}, "energy_without_thermal_terms_by_ωB97M-V_kJ_per_mol": -0.2, "centre": "Si2", "centre's_charge": 1.72, "centre's_neighbours": [{"atoms": "Si2–O5", "group": "O(Si), which leaves", "length_ang": 2.291, "bond_order": 0.22, "charge": -1.02, "hydrogen_bonds_accepted": 2}, {"atoms": "Si2–C1", "group": "CH₃", "length_ang": 1.869, "bond_order": 0.81, "charge": -0.91, "angle_from_the_leaving_atom": 85}, {"atoms": "Si2–C3", "group": "CH₃", "length_ang": 1.869, "bond_order": 0.81, "charge": -0.91, "angle_from_the_leaving_atom": 83}, {"atoms": "Si2–O4", "group": "OH", "length_ang": 1.675, "bond_order": 0.73, "charge": -0.89, "hydrogen_bonds_accepted": 1, "angle_from_the_leaving_atom": 84}, {"atoms": "Si2–F7", "group": "F", "length_ang": 1.703, "bond_order": 0.51, "charge": -0.65, "hydrogen_bonds_accepted": 0, "angle_from_the_leaving_atom": 176}]}, {"point": "the products' complex", "molecules": "SiC₂H₇OF + SiH₃O⁻ + 3 H₂O", "free_energy_at_25_C_kJ_per_mol": {"ωB97M-V": 39.0, "PBE0-D3(BJ)": 34.4, "r²SCAN-D4": 26.8, "LC-ωPBE-D3(BJ)": 46.2, "CCSD(T)": 38.4, "ωB97M-V in C-PCM": 35.7}, "energy_without_thermal_terms_by_ωB97M-V_kJ_per_mol": -24.5, "centre": "Si2", "centre's_charge": 1.77, "centre's_neighbours": [{"atoms": "Si2–O5", "group": "O(Si), which leaves", "length_ang": 3.587, "bond_order": 0, "charge": -1.03, "hydrogen_bonds_accepted": 3}, {"atoms": "Si2–C1", "group": "CH₃", "length_ang": 1.846, "bond_order": 0.83, "charge": -0.93}, {"atoms": "Si2–C3", "group": "CH₃", "length_ang": 1.85, "bond_order": 0.81, "charge": -0.94}, {"atoms": "Si2–O4", "group": "OH", "length_ang": 1.634, "bond_order": 0.81, "charge": -0.92, "hydrogen_bonds_accepted": 1}, {"atoms": "Si2–F7", "group": "F", "length_ang": 1.653, "bond_order": 0.58, "charge": -0.59, "hydrogen_bonds_accepted": 1}]}], "barrier": {"at_25_C_kJ_per_mol": {"ωB97M-V": 77.4, "PBE0-D3(BJ)": 82.1, "r²SCAN-D4": 73.0, "LC-ωPBE-D3(BJ)": 88.5, "CCSD(T)": 81.6, "ωB97M-V in C-PCM": 73.6}, "range_over_the_methods_kJ_per_mol": 15.5, "that_range_as_percent_of_ωB97M-V's_barrier": 20, "by_ωB97M-V_it_runs": "from the separate reactants to saddle 2", "its_parts_by_ωB97M-V_kJ_per_mol": {"energy_in_a_vacuum": -78.4, "the_continuum": 78.2, "zero_point_energy": 15.0, "thermal_enthalpy": -5.5, "minus_T_times_entropy": 68.1}, "the_same_rise_by_the_structures'_B3LYP-D4_kJ_per_mol": 92.3}, "rates": [{"celsius": 25, "barrier_by_ωB97M-V_kJ_per_mol": 77.4, "log10_of_the_rate_per_second_with_1_mol_per_L_of_etchant": {"ωB97M-V": -0.8, "PBE0-D3(BJ)": -1.6, "r²SCAN-D4": 0.0, "LC-ωPBE-D3(BJ)": -2.7, "CCSD(T)": -1.5, "ωB97M-V in C-PCM": -0.1}, "log10_of_the_dilute_rate_constant_from_the_separate_reactants_by_ωB97M-V_L_per_mol_s": -0.8}, {"celsius": 80, "barrier_by_ωB97M-V_kJ_per_mol": 89.3, "log10_of_the_rate_per_second_with_1_mol_per_L_of_etchant": {"ωB97M-V": -0.3, "PBE0-D3(BJ)": -1.0, "r²SCAN-D4": 0.3, "LC-ωPBE-D3(BJ)": -2.0, "CCSD(T)": -1.0, "ωB97M-V in C-PCM": 0.2}}], "net_reaction": {"about": "That bond's reaction with the neutral reagent, between separate molecules in the continuum with no explicit water, each at 1 mol/L but for water, which is pure. Against eight measured equilibria, ωB97M-V's net reactions are 28 kJ/mol (109%) too favourable for the four in which HF replaces a borate's OH, and 6 (47%) off on average for the rest. Against the NBS tables (Wagman et al., J. Phys. Chem. Ref. Data 11, Suppl. 2, 1982), ωB97M-V in SMD hydrates a lone HF 14 kJ/mol (43%) too weakly, and a water 4 kJ/mol (16%) too strongly, which by itself makes the side with HF too high.", "smiles": "C[Si](C)(O)O[SiH3] + F >> C[Si](C)(O)F + O[SiH3]", "free_energy_at_25_C_kJ_per_mol": {"ωB97M-V": -35.9, "PBE0-D3(BJ)": -33.6, "r²SCAN-D4": -38.2, "LC-ωPBE-D3(BJ)": -32.8, "CCSD(T)": -33.4, "ωB97M-V in C-PCM": -32.7}, "energy_without_thermal_terms_by_ωB97M-V_kJ_per_mol": -30.5}, "starts_in_the_search": 10372, "series": ["Si–OSiH₃, with OH or CH₃ on the centre, in which what changes is the number of CH₃ groups on the centre", "Si(CH₃)₂(OH)–OSiH₃ with each etchant"], "structures_ang": {"the separate cluster": ["C 1.816 -0.367 -0.385", "Si -0.008 -0.113 -0.574", "C -0.929 -1.588 -1.212", "O -0.174 1.186 -1.602", "O -0.674 0.280 0.891", "Si -0.570 1.307 2.169", "H 2.277 -0.633 -1.350", "H 2.020 -1.183 0.328", "H 2.305 0.546 -0.009", "H -0.834 -2.437 -0.515", "H -0.529 -1.900 -2.190", "H -2.001 -1.363 -1.333", "H -1.065 1.419 -1.903", "H 0.836 1.416 2.635", "H -1.414 0.773 3.263", "H -1.056 2.657 1.786"], "the reactants' complex": ["C 2.351 -1.315 0.832", "Si 0.663 -0.576 1.023", "C 0.124 -0.400 2.788", "O -0.382 -1.518 0.158", "O 0.642 0.958 0.365", "Si 1.230 1.839 -0.896", "F -2.693 -0.557 -0.258", "O -2.201 0.193 -2.698", "O 0.113 -1.417 -2.624", "O -2.227 1.798 0.819", "H 2.378 -2.329 1.264", "H 2.636 -1.389 -0.230", "H 3.106 -0.702 1.350", "H -0.891 0.025 2.852", "H 0.810 0.263 3.341", "H 0.117 -1.382 3.288", "H -1.325 -1.173 0.026", "H 2.367 1.138 -1.540", "H 1.687 3.151 -0.378", "H 0.157 2.062 -1.895", "H -1.900 1.112 -2.628", "H -2.426 -0.072 -1.761", "H -0.662 -0.834 -2.790", "H 0.054 -1.568 -1.657", "H -1.256 1.771 0.827", "H -2.471 0.921 0.422"], "saddle 1": ["C 0.974 1.090 -1.122", "Si 0.530 0.583 0.620", "C 1.638 1.110 2.029", "O -0.422 -0.802 0.862", "O -0.788 1.666 0.873", "Si -2.086 1.746 1.851", "F 1.973 -1.033 0.290", "O -2.418 -1.210 -0.950", "O -0.725 -1.961 -3.076", "O 1.822 -2.222 -1.970", "H 0.698 2.142 -1.295", "H 2.046 0.966 -1.330", "H 0.418 0.475 -1.847", "H 1.713 2.210 2.039", "H 2.649 0.686 1.976", "H 1.185 0.809 2.989", "H 0.147 -1.586 0.795", "H -3.224 0.942 1.330", "H -1.781 1.264 3.227", "H -2.532 3.161 1.944", "H -1.732 -1.035 -0.257", "H -2.842 -0.352 -1.100", "H -1.324 -1.684 -2.348", "H 0.162 -2.047 -2.656", "H 1.893 -1.766 -1.076", "H 2.027 -3.152 -1.798"], "intermediate 1": ["C -1.036 -0.150 1.348", "Si 0.237 -0.826 0.136", "C 1.557 -2.029 0.723", "O 0.177 -0.424 -1.533", "O 1.315 0.659 0.346", "Si 2.502 1.106 1.359", "F -0.896 -2.164 -0.317", "O -0.196 2.825 -0.606", "O -3.337 -1.349 -1.197", "O -2.031 1.062 -2.095", "H -1.674 0.591 0.837", "H -0.550 0.369 2.189", "H -1.696 -0.934 1.748", "H 2.446 -1.965 0.074", "H 1.888 -1.773 1.744", "H 1.213 -3.074 0.734", "H 0.836 0.260 -1.727", "H 3.803 0.457 1.034", "H 2.698 2.579 1.265", "H 2.191 0.780 2.781", "H -0.891 2.378 -1.128", "H 0.351 2.083 -0.258", "H -2.485 -1.707 -0.864", "H -3.082 -0.473 -1.550", "H -2.101 1.244 -3.044", "H -1.238 0.475 -1.999"], "saddle 2": ["C -2.102 1.525 -0.336", "Si -1.340 -0.142 -0.700", "C -0.103 -0.369 -2.083", "O -1.393 -1.272 0.535", "O 0.483 0.652 0.436", "Si 1.134 2.127 0.290", "F -2.667 -0.846 -1.503", "O 0.473 -3.378 0.245", "O 2.326 -1.289 0.430", "O -0.042 -0.295 2.821", "H -1.586 2.324 -0.893", "H -3.164 1.546 -0.627", "H -2.029 1.768 0.735", "H -0.597 -0.706 -3.007", "H 0.653 -1.118 -1.803", "H 0.430 0.569 -2.294", "H -0.955 -1.028 1.376", "H 1.037 2.671 -1.097", "H 0.494 3.136 1.187", "H 2.588 2.113 0.639", "H 1.219 -2.737 0.292", "H -0.305 -2.783 0.294", "H 2.844 -1.193 -0.382", "H 1.646 -0.555 0.390", "H 0.686 -0.882 3.072", "H 0.269 0.163 1.984"], "the products' complex": ["C -2.499 -2.158 -1.145", "Si -1.377 -0.701 -0.977", "C -2.206 0.953 -1.011", "O -0.423 -0.894 0.336", "O 1.139 1.021 0.911", "Si 0.618 2.336 1.690", "F -0.377 -0.721 -2.293", "O 1.905 1.164 -1.658", "O 3.245 -0.447 1.506", "O 1.790 -2.632 0.473", "H -1.924 -3.098 -1.153", "H -3.205 -2.194 -0.299", "H -3.083 -2.099 -2.077", "H -1.462 1.765 -0.973", "H -2.805 1.076 -1.927", "H -2.876 1.062 -0.143", "H 0.189 -0.104 0.601", "H 0.574 3.544 0.809", "H 1.492 2.693 2.850", "H -0.763 2.161 2.235", "H 1.635 1.142 -0.698", "H 1.288 0.554 -2.090", "H 3.328 -0.491 2.470", "H 2.461 0.159 1.338", "H 2.390 -1.951 0.852", "H 0.946 -2.142 0.375"]}, "run_times": ["search by a learned potential (OrbMol-v2) plus a model of solvation (26 atoms): 960 s on 32 vCPUs (AMD EPYC).", "convergence of saddles, with the descents to their ends, by B3LYP-D4 in C-PCM water, in PySCF, 2 runs (26 atoms): 445 to 587 s each on 8 vCPUs (AMD EPYC).", "relaxation of the lowest candidates by B3LYP-D4 in C-PCM water, in PySCF, 3 runs (26 atoms): 273 to 358 s each on 8 vCPUs (AMD EPYC).", "vibrations by B3LYP-D4 in C-PCM water, in PySCF, 6 runs (16 to 26 atoms): 156 to 777 s each on 16 vCPUs (AMD EPYC, Intel Xeon).", "search by a learned potential (OrbMol-v2) plus a model of solvation, 3 runs (10 to 16 atoms): 17 to 170 s each on 16 vCPUs (AMD EPYC, Intel Xeon).", "relaxation of the lowest candidates by B3LYP-D4 in C-PCM water, in PySCF, 5 runs (2 to 16 atoms): 12 to 162 s each on 4 vCPUs (AMD EPYC, Intel Xeon).", "vibrations by B3LYP-D4 in C-PCM water, in PySCF, 4 runs (2 to 12 atoms): 7 to 175 s each on 4 vCPUs (AMD EPYC, Intel Xeon).", "search by a learned potential (OrbMol-v2) plus a model of solvation, 2 runs (2 to 6 atoms): 11 to 18 s each on 4 vCPUs (AMD EPYC).", "def2-TZVPD single points in PySCF, in four functionals in SMD water, and in ωB97M-V also in C-PCM and a vacuum, 10 runs (2 to 26 atoms): 11 to 759 s each on 4 vCPUs (AMD EPYC, Intel Xeon)."]}